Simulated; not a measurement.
{"formula": "Hf6In2Al", "space_group": "P-62m", "property": "Bader charges", "method": {"name": "r²SCAN, with Bader's analysis of the density", "program": "our DFT code", "known_error": "In our tests on over 100 crystals, our DFT code's and VASP's mean charges of an element differed by 0.01 e in the median, and by about 0.3 e at most, in perchlorates, where our DFT code's match a calculation with all the electrons."}, "notes": ["Sites are numbered by element in the order of the structure's list, and are given only where an element's atoms differ by 0.05 e or more.", "A Bader charge is not an oxidation state: in a salt it's usually smaller, and in an alloy it also counts how the atoms share the space.", "Our own script averages the atoms' charges, and gives any maximum of the density on a bond between two like atoms of a non-metal or metalloid to those atoms.", "Electrons between the atoms, as in an electride, count as an atom's unless the density has a maximum there.", "The values leave out spin–orbit coupling."], "structure": {"cell": {"a": 8.082, "c": 3.418}, "sites": [["Hf", "3f", 0.2677, 0, 0], ["Hf", "3g", 0.6217, 0, 0.5], ["In", "2c", "1/3", "2/3", 0], ["Al", "1b", 0, 0, 0.5]], "relaxed_in": "r²SCAN", "starting_structure": "a calculated one from the Alexandria database"}, "values": {"mean_charges_e": {"Hf": 0.73, "In": -1.43, "Al": -1.5}, "charges_of_unlike_sites_e": {"Hf1": 0.66, "Hf2": 0.8}, "mean_basin_volumes_Å3": {"Hf": 19.5, "In": 27.1, "Al": 21.8}}, "ground_state": {"method": "r²SCAN", "program": "our DFT code", "energy_above_hull_meV_per_atom": 50, "magnetic_order": "none"}, "run_times": {"this_property": ["Our DFT code, r²SCAN single point with Bader charges (9 atoms, 504 k-points): 83 s on 4 vCPUs (Intel Xeon)."]}}